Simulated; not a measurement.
{"material": "amorphous Ti₈₉Nb₁₁ oxide", "nominal_atomic_percent": {"Nb": 3.6, "O": 67.27, "Ti": 29.13}, "how_its_cells_were_made": "The learned potential PET-MAD-S 1.6 cooled 6 melts of about 100 atoms (starting temperature 2700 to 3100 K) at 60 to 68 K/ps, with its pressure corrected to DFT's, to 45% of their starting temperature, and then to 300 K in a few ps. VASP, in r²SCAN+rVV10 without spin, then relaxed each glass's atoms and volume at 0 K. Springs kept the hot anions from pairing. So fast a quench leaves more disorder than a real glass has, and the composition may really crystallise or unmix.", "cell": "Number 2 of 6. One cell's values scatter about the glass's.", "atoms_in_the_cell": {"Nb": 4, "O": 68, "Ti": 29}, "structure": {"method": "A learned potential's quench, last relaxed in r²SCAN+rVV10 by our DFT code.", "cubic_cell_side_angstrom": 10.499, "positions_angstrom": {"Nb": [[9.33, 8.89, 1.57], [2.43, 3.83, 2.75], [7.2, 5.09, 3.2], [9.82, 1.02, 9.98]], "O": [[9.38, 2.39, 0.76], [0.87, 5.06, 8.24], [4.0, 7.36, 2.7], [9.63, 7.99, 3.12], [3.95, 6.32, 0.01], [7.26, 1.17, 6.46], [8.67, 5.88, 1.63], [2.9, 9.27, 8.61], [7.49, 6.44, 6.89], [6.1, 0.1, 8.89], [10.38, 0.04, 1.5], [1.35, 6.91, 4.09], [8.53, 2.69, 5.19], [2.65, 5.82, 6.26], [6.75, 1.1, 0.82], [4.6, 0.14, 6.55], [0.15, 4.77, 0.09], [2.78, 8.69, 0.44], [3.86, 8.45, 5.07], [0.09, 8.1, 0.43], [2.19, 5.35, 1.49], [8.88, 5.11, 4.06], [6.41, 7.19, 9.42], [6.17, 4.1, 4.41], [3.5, 5.2, 3.71], [0.22, 2.67, 6.29], [2.03, 2.05, 2.14], [5.65, 2.81, 9.87], [5.47, 9.32, 3.0], [5.18, 9.16, 0.03], [4.08, 2.16, 4.73], [0.46, 2.54, 9.18], [4.09, 3.79, 1.86], [5.12, 6.47, 5.51], [6.09, 5.64, 1.44], [9.1, 6.56, 9.01], [1.91, 0.56, 7.07], [4.69, 8.05, 7.68], [9.82, 0.67, 7.84], [8.83, 3.92, 7.6], [6.85, 6.88, 3.59], [7.97, 4.53, 10.08], [2.69, 2.99, 7.27], [7.66, 8.1, 0.84], [10.03, 1.72, 3.52], [2.94, 4.02, 9.58], [6.59, 1.39, 3.93], [2.27, 9.72, 2.73], [1.59, 0.67, 4.63], [2.08, 7.05, 9.15], [10.46, 8.73, 8.15], [3.63, 1.51, 9.31], [1.81, 3.41, 4.67], [0.14, 5.12, 5.58], [8.06, 10.26, 2.75], [4.45, 0.53, 1.53], [0.32, 4.1, 2.79], [7.64, 8.97, 7.94], [5.39, 2.88, 7.02], [6.62, 9.03, 5.55], [4.97, 5.13, 8.18], [7.67, 3.55, 1.99], [8.22, 1.97, 9.13], [9.49, 10.35, 5.37], [1.67, 8.79, 6.16], [8.62, 10.01, 10.21], [9.71, 7.74, 5.9], [1.09, 0.18, 9.71]], "Ti": [[9.55, 4.23, 1.48], [2.48, 1.86, 5.59], [1.12, 0.68, 2.82], [10.14, 3.5, 4.64], [8.76, 7.57, 7.48], [8.57, 0.9, 4.26], [1.91, 1.61, 8.64], [6.27, 0.37, 2.5], [3.72, 9.17, 1.93], [10.12, 6.71, 4.48], [5.76, 2.53, 5.3], [6.33, 10.23, 7.0], [5.06, 0.89, 10.3], [9.63, 4.82, 8.93], [1.22, 8.65, 9.56], [3.33, 9.28, 6.79], [8.95, 2.17, 7.09], [4.45, 3.44, 8.49], [5.69, 6.48, 7.2], [6.97, 9.04, 9.74], [4.15, 5.74, 1.75], [7.36, 6.23, 0.25], [7.4, 2.77, 0.1], [1.99, 5.39, 10.06], [3.07, 6.74, 4.7], [4.0, 7.95, 9.56], [5.68, 8.05, 4.43], [1.54, 4.5, 6.64], [0.29, 9.86, 6.63]]}}, "density": {"method": "The volume that VASP's r²SCAN+rVV10 gave after the learned potential's quench.", "known_error": "It was 4% from the measured density (root mean square) in 45 oxide glasses and dense films.", "g_per_cm3": 4.09}, "thermal_conductivity": {"method": "Calculated by the harmonic theory of Allen and Feldman, in r²SCAN+rVV10 without spin, by our plane-wave PAW DFT code. That relaxed the cell's atoms again at its volume, to 0.003 eV/Å, and found its force constants by perturbation theory, at 500 eV and Γ. They were interpolated to 4×4×4 wavevectors, with the long-ranged forces of the Born charges. A mode's diffusivity sums its couplings to the others by the heat flux, and we gave that sum's delta function a Gaussian's standard deviation of 1.2 meV, which is four spacings of the lower half of the modes. The modes have Bose–Einstein statistics, and the structure is frozen at every temperature. Anharmonicity, the long free paths of sound waves, any electrons' heat and a film's interfaces are left out.", "known_error": "It usually reads low, and it failed its check on films. For about 55 bulk oxide glasses at room temperature, it gave a median 0.8 of the measured value, and 0.65 to 1.1 for eight in ten. About a quarter of those were measured as diffusivities, which we multiplied by our own heat capacities. For 19 oxide and nitride films the median was 0.8 too, but that range was 0.5 to 1.6, and it predicted the changes between one laboratory's films no better than assuming none. In–Zn and In–Ga–Zn oxides read 0.45 to 0.75, and no oxide of Hf or Zr could be checked. Other temperatures are nearly unchecked, and the cold values can be much lower still, as Si₃N₄'s was at 100 K.", "at_300_k_w_per_m_k": 1.14, "along_x_y_and_z_at_300_k_w_per_m_k": [1.18, 1.15, 1.08], "by_temperature_w_per_m_k": {"100 K": 0.509, "150 K": 0.747, "200 K": 0.921, "250 K": 1.05, "300 K": 1.14, "400 K": 1.25, "500 K": 1.31, "600 K": 1.35}}, "dielectric_response": {"method": "Perturbation theory in r²SCAN+rVV10 by our DFT code, on a shifted 2×2×2 mesh, with the ions' part from the harmonic modes at Γ. One soft mode can dominate that part in a cell.", "known_error": "These weren't themselves checked against measurements. In 356 oxide cells both constants were a median 2% above those of a method in VASP, whose static constant erred by about 25% against measured oxides. That one was 1.6 to 1.8 times too high for five of nine films with much La or Zr, and only 0.4 to 0.6 of the four highest measured constants, those of Nb₂O₅, SrTa₂O₆, LaLuO₃ and a bismuth borate.", "electronic_dielectric_constant": 5.63, "static_dielectric_constant": 30.7, "mean_born_charges_e": {"Nb": 6.61, "O": -2.66, "Ti": 5.33}}, "run_times": ["r²SCAN+rVV10 relaxation, perturbation theory with a field and Allen–Feldman sums in our DFT code (101 atoms): 475 s on 16 vCPUs (AMD EPYC)."]}